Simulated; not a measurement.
{"property": "migration barrier, by several methods", "host": "Sc2O3", "host_structure": "bixbyite", "defect": "interstitial Ni", "charge": 0, "unpaired_electrons": 0, "definition": "The highest point of the lowest path that was found on which the guest can travel without end in at least one direction, counted from the defect's lowest form (a form is a relaxed local minimum), at a fixed charge and spin. As for diffusion in equilibrium, the path needn't pass through that form, though a guest that starts there has to get out of it first. The guest may take a host atom's site while that atom stays beside it (within 3.3 Å for the lowest form, unless the path has a lower one, and about 4.7 Å on the way, or 0.3 Å more in the larger cell). It leaves out the energy to form the defect, and any trapping at others. That path is r²SCAN's, for travel in all three dimensions. A rough first look in r²SCAN tried the charges +2, +1 and 0. This one was taken as the lowest of those over part of the gap. It needn't be the stable one at a given Fermi level.", "in_every_method": "The structures are r²SCAN's, in fixed supercells on the host's r²SCAN lattice, and the other methods' values are at those. A method shares the doubts of those that it builds on. There is no zero-point, thermal or spin–orbit term, and the two functionals have no added dispersion term. The values are for supercells with no spin polarisation, and a state with opposite moments on two parts of the defect can be lower.", "check_against_measurements": "The only measured barriers of interstitials in oxides were of H, Li and He in TiO₂, SnO₂ and In₂O₃. The methods agreed far better with each other than with those. The search can miss a lower form or path, which no later method would mend, and a measured barrier can include trapping or be along a harder direction.", "methods": [{"method": "r²SCAN", "program": "dft", "how": "Plane-wave PAW DFT, on the host's r²SCAN lattice, with the supercell fixed and all atoms free. Forms were relaxed from many starts and joined by climbing-image elastic bands, in r²SCAN at 420 eV, in 80 sites with one mean-value k-point. The search then went on from its low forms and hops in 320 sites with the Γ point. In all it took 90 relaxations and 35 bands in r²SCAN. r²SCAN's barrier is from single points on the deciding structures, at 520 eV with one mean-value k-point. Those runs were made earlier, and aren't among the times below.", "known_error": "It missed 5 measured barriers in oxides by 0.42 eV on average (at worst 1.16 too low).", "barrier_eV": 0.81}, {"method": "HSE06", "program": "dft", "how": "r²SCAN's value, plus the change from r²SCAN to HSE06 in self-consistent single points, in 80 sites at 520 eV with one mean-value k-point.", "known_error": "It missed 5 measured barriers in oxides by 0.44 eV on average (at worst 1.17 too low).", "barrier_eV": 0.81}, {"method": "RPA+ on r²SCAN's orbitals", "program": "dft", "how": "r²SCAN's value, plus the change from r²SCAN to exact exchange with random-phase correlation and a local short-range correction, evaluated once on r²SCAN's orbitals. That is for the whole cell of 80 sites at 500 eV, without the cores' correlation, at the one k-point (½, ½, 0).", "known_error": "It missed 5 measured barriers in oxides by 0.47 eV on average (at worst 1.16 too low). Another k-point moved its change by up to 0.24 eV in a test with a small gap, and by 0.03 or less in four others.", "barrier_eV": 0.76, "each_run_with_its_scf": ["19.6 minutes on 32 vCPUs, with 21 GiB", "18.6 minutes on 32 vCPUs, with 21 GiB"]}, {"method": "RPA+ on HSE06's orbitals", "program": "dft", "how": "HSE06's value, plus the change from HSE06 to exact exchange with random-phase correlation and a local short-range correction, evaluated once on HSE06's orbitals. That is for the whole cell of 80 sites at 500 eV, without the cores' correlation, at the one k-point (½, ½, 0).", "known_error": "It missed 5 measured barriers in oxides by 0.47 eV on average (at worst 1.16 too low). Other k-points moved its change by up to 0.05 eV in five hops in Si and Ge.", "barrier_eV": 0.78, "each_run_with_its_scf": ["22.0 minutes on 32 vCPUs, with 23 GiB", "19.9 minutes on 32 vCPUs, with 23 GiB"]}, {"method": "CCSD(T) embedded in RPA+", "program": "dft", "how": "The value in RPA+ on HSE06's orbitals, plus the change when coupled cluster with singles, doubles and perturbative triples replaces it for 50 electrons on and around 1 Ni and 4 O, in the same cell and at the same k-point. It keeps about 8 to 11 virtual natural orbitals for each occupied one, with an MP2 correction for more. The rest of the crystal stays in RPA+.", "known_error": "It missed 5 measured barriers in oxides by 0.46 eV on average (at worst 1.13 too low). A larger region or more virtual orbitals moved it by up to 0.03 eV in five simple closed-shell hops.", "barrier_eV": 0.91, "each_run_with_its_scf_and_rpa": ["41.7 minutes on 32 vCPUs, with 26 GiB", "42.5 minutes on 32 vCPUs, with 26 GiB"]}], "warnings_in_those_runs": {"correlation_precision": "With these settings, the correlated method runs partly below double precision."}, "structures": {"about": "r²SCAN's places in the smaller cell, in Å, of the atoms near the change, at the minimum and then at the saddle, where like atoms are paired by nearness. The saddle needn't lie beside the minimum, so the arrows needn't show a single hop, and an atom's periodic image may be nearer to the guest than the place that is shown. A star marks CCSD(T)'s region.", "unit_cell_ang": [[9.835, 0.0, 0.0], [0.0, 9.835, 0.0], [0.0, 0.0, 9.835]], "supercell_ang": [[0.0, 9.835, 0.0], [9.835, 0.0, 0.0], [0.0, 0.0, -9.835]], "atoms": ["Ni* 0.00 0.00 0.00 → -0.77 -0.49 -0.64", "O* -0.98 1.44 -0.64 → -0.95 1.52 -0.61", "O* 1.55 -0.93 -0.47 → 1.37 -0.83 -0.54", "O* -0.43 -0.89 1.67 → -0.42 -0.85 1.66", "O* -3.07 -0.47 -0.61 → -2.94 -0.48 -0.62", "Sc 0.59 0.56 -2.13 → 0.62 0.60 -2.08", "O -0.77 -0.92 -2.90 → -0.78 -0.96 -2.91", "Sc -2.10 0.48 0.97 → -2.01 0.54 1.03", "Sc -2.28 -1.96 -1.89 → -2.32 -2.05 -1.95", "Sc 0.51 -2.47 0.55 → 0.48 -2.42 0.54", "Sc 0.48 2.57 0.54 → 0.48 2.57 0.54", "O -0.79 -3.10 -0.99 → -0.80 -3.15 -1.02", "O 1.81 1.88 -1.00 → 1.80 1.88 -0.96", "O -0.83 1.86 2.09 → -0.80 1.87 2.11", "O 1.90 1.41 1.73 → 1.88 1.40 1.72", "Sc 2.97 0.47 0.20 → 2.94 0.46 0.20", "Sc 0.49 0.47 3.02 → 0.50 0.45 3.02"]}, "run_times": ["r²SCAN single point, in the DFT code, 2 runs (81 atoms): 11 s each on 16 vCPUs (AMD EPYC).", "HSE06 single point, in the DFT code, 2 runs (81 atoms): 58 to 59 s each on 16 vCPUs (AMD EPYC).", "RPA+ single point on r²SCAN's orbitals, in the DFT code, 2 runs (81 atoms): 1,121 to 1,177 s each on 32 vCPUs (AMD EPYC).", "RPA+ single point on HSE06's orbitals, in the DFT code, 2 runs (81 atoms): 1,195 to 1,323 s each on 32 vCPUs (AMD EPYC).", "CCSD(T) within RPA+ single point on HSE06's orbitals, in the DFT code, 2 runs (81 atoms): 2,504 to 2,548 s each on 32 vCPUs (AMD EPYC)."]}